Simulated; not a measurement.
{"series": "Permittivity and gap: Ruddlesden–Popper Sr₃Ti₂O₇ with 2 La for Sr in 2 formula units, made neutral, in the lowest arrangement found, stress-free", "what_changes": "what makes it neutral", "about": "These values are gathered from the members' own records, and the series may have further members that aren't given here. A pair of members is compared in the methods that have both. The methods disagree on it if two put it in opposite orders, each by more than any stated margin, and it's otherwise too close to tell if one is within that margin. Signs are counted likewise. A percentage is null where the mean size is within the margin. Agreement between methods doesn't show that they're right.", "quantities": [{"quantity": "1000 over the mean static permittivity", "methods_and_checks": ["DFT in VASP at 0 K, in small ordered cells, from structures that the learned potential PET-MAD proposed. Each functional has its own relaxations. A ferroelectric cell's permittivity is that of one frozen domain. So a dopant or strain that makes it more polar can lower it here, and yet raise it at room temperature, by bringing the Curie point nearer. No such permittivity has a check against measurements. Of the checks against measurements that bear on such cells, r²SCAN+rVV10 passed 2 and missed 3, as the members' records say. It missed the check of changes with doping and alloying. A doped cell is one arrangement in one shape of cell, either of which can decide the sign of a change."], "members": [{"member": "2 Al for Ti", "note": "As the cell repeats, its added La and Al atoms form endless sheets of sites under 4 Å apart. Its own record lists a doubt.", "r²SCAN+rVV10": 37.3, "PBEsol": 33.1, "LDA": 36.5}, {"member": "2 Na for Sr", "note": "As the cell repeats, its remaining Sr atoms form endless sheets of sites under 4 Å apart. By formal charges, its ions' shifts give a polarisation in µC/cm² of 10.7 in r²SCAN+rVV10, 11.9 in PBEsol and 11.9 in the LDA. Its own record lists a doubt.", "r²SCAN+rVV10": 18.2, "PBEsol": 15.4, "LDA": 18.3}, {"member": "2 Sc for Ti", "note": "As the cell repeats, its added La and Sc atoms form endless rows of sites under 4 Å apart. Its own record lists a doubt.", "r²SCAN+rVV10": 22.0, "PBEsol": 28.3, "LDA": 30.6}], "agreement": {"margin": 0.5, "all methods": {"on_each_member's_sign": {"agree": 3, "disagree": 0}, "on_each_pair's_order": {"agree": 3, "disagree": 0}}, "PBEsol against r²SCAN+rVV10": {"on_each_member's_sign": {"agree": 3, "disagree": 0}, "on_each_pair's_order": {"agree": 3, "disagree": 0}, "mean_difference": -0.233, "mean_absolute_difference_as_percent_of_the_mean_size": 17.2, "mean_absolute_difference_in_changes_between_members_as_percent_of_their_mean_size": 55.0}, "LDA against r²SCAN+rVV10": {"on_each_member's_sign": {"agree": 3, "disagree": 0}, "on_each_pair's_order": {"agree": 3, "disagree": 0}, "mean_difference": 2.63, "mean_absolute_difference_as_percent_of_the_mean_size": 12.3, "mean_absolute_difference_in_changes_between_members_as_percent_of_their_mean_size": 49.2}}}, {"quantity": "the permittivity between fields of ±1 MV/cm along the most polarisable axis", "methods_and_checks": ["DFT in VASP at 0 K, in small ordered cells, from structures that the learned potential PET-MAD proposed. Each functional has its own relaxations. Of the checks against measurements that bear on such cells, r²SCAN+rVV10 passed none and missed 1, as the members' records say. A doped cell is one arrangement in one shape of cell, either of which can decide the sign of a change."], "members": [{"member": "2 Al for Ti", "note": "As the cell repeats, its added La and Al atoms form endless sheets of sites under 4 Å apart. Its own record lists a doubt.", "r²SCAN+rVV10": 30.9, "PBEsol": 35.4, "LDA": 31.8}, {"member": "2 Na for Sr", "note": "As the cell repeats, its remaining Sr atoms form endless sheets of sites under 4 Å apart. Its own record lists a doubt.", "r²SCAN+rVV10": 71.0, "PBEsol": 83.4, "LDA": 69.8}, {"member": "2 Sc for Ti", "note": "As the cell repeats, its added La and Sc atoms form endless rows of sites under 4 Å apart. Its own record lists a doubt.", "r²SCAN+rVV10": 57.9, "PBEsol": 40.7, "LDA": 37.5}], "agreement": {"margin": 2.1, "all methods": {"on_each_member's_sign": {"agree": 3, "disagree": 0}, "on_each_pair's_order": {"agree": 3, "disagree": 0}}, "PBEsol against r²SCAN+rVV10": {"on_each_member's_sign": {"agree": 3, "disagree": 0}, "on_each_pair's_order": {"agree": 3, "disagree": 0}, "mean_difference": -0.1, "mean_absolute_difference_as_percent_of_the_mean_size": 21.3, "mean_absolute_difference_in_changes_between_members_as_percent_of_their_mean_size": 73.8}, "LDA against r²SCAN+rVV10": {"on_each_member's_sign": {"agree": 3, "disagree": 0}, "on_each_pair's_order": {"agree": 3, "disagree": 0}, "mean_difference": -6.9, "mean_absolute_difference_as_percent_of_the_mean_size": 14.1, "mean_absolute_difference_in_changes_between_members_as_percent_of_their_mean_size": 53.1}}}, {"quantity": "the gap, in eV", "methods_and_checks": ["DFT in VASP at 0 K, in small ordered cells, from structures that the learned potential PET-MAD proposed. Each functional has its own relaxations, but for the hybrids and any G₀W₀, which are on the r²SCAN+rVV10 structures. Of the checks against measurements that bear on such cells, HSE06 passed 1 and missed none, as the members' records say. A doped cell is one arrangement in one shape of cell, either of which can decide the sign of a change."], "members": [{"member": "2 Al for Ti", "note": "As the cell repeats, its added La and Al atoms form endless sheets of sites under 4 Å apart. Its own record lists a doubt.", "r²SCAN+rVV10": 3.37, "PBEsol": 2.98, "LDA": 2.99, "HSE06": 4.61, "dielectric-dependent hybrid": 4.96}, {"member": "2 Na for Sr", "note": "As the cell repeats, its remaining Sr atoms form endless sheets of sites under 4 Å apart. Its own record lists a doubt.", "r²SCAN+rVV10": 2.72, "PBEsol": 2.36, "LDA": 2.33, "HSE06": 3.87, "dielectric-dependent hybrid": 4.08}, {"member": "2 Sc for Ti", "note": "As the cell repeats, its added La and Sc atoms form endless rows of sites under 4 Å apart. Its own record lists a doubt.", "r²SCAN+rVV10": 3.41, "PBEsol": 2.92, "LDA": 2.92, "HSE06": 4.62, "dielectric-dependent hybrid": 4.88}], "agreement": {"margin": 0.02, "all methods": {"on_each_member's_sign": {"agree": 3, "disagree": 0}, "on_each_pair's_order": {"agree": 2, "disagree": 1}}, "PBEsol against r²SCAN+rVV10": {"on_each_member's_sign": {"agree": 3, "disagree": 0}, "on_each_pair's_order": {"agree": 2, "disagree": 1}, "mean_difference": -0.413, "mean_absolute_difference_as_percent_of_the_mean_size": 13.1, "mean_absolute_difference_in_changes_between_members_as_percent_of_their_mean_size": 18.8}, "LDA against r²SCAN+rVV10": {"on_each_member's_sign": {"agree": 3, "disagree": 0}, "on_each_pair's_order": {"agree": 2, "disagree": 1}, "mean_difference": -0.42, "mean_absolute_difference_as_percent_of_the_mean_size": 13.3, "mean_absolute_difference_in_changes_between_members_as_percent_of_their_mean_size": 15.9}, "HSE06 against r²SCAN+rVV10": {"on_each_member's_sign": {"agree": 3, "disagree": 0}, "on_each_pair's_order": {"agree": 2, "disagree": 0, "too_close_to_tell": 1}, "mean_difference": 1.2, "mean_absolute_difference_as_percent_of_the_mean_size": 37.9, "mean_absolute_difference_in_changes_between_members_as_percent_of_their_mean_size": 13.0}, "dielectric-dependent hybrid against r²SCAN+rVV10": {"on_each_member's_sign": {"agree": 3, "disagree": 0}, "on_each_pair's_order": {"agree": 2, "disagree": 1}, "mean_difference": 1.47, "mean_absolute_difference_as_percent_of_the_mean_size": 46.5, "mean_absolute_difference_in_changes_between_members_as_percent_of_their_mean_size": 33.3}}}]}